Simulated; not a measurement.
{"formula": "Ce(AsO4)Cl", "space_group": "C2/m", "property": "orbital make-up of the electronic states", "method": {"name": "r²SCAN, with Löwdin's projections of the states", "program": "our DFT code", "known_error": "In our tests on 61 crystals, our DFT code and VASP agreed within 0.05 eV on a centre and 1 point on a share nine times in ten, but another choice of orbitals often changes a share by 10 to 60% of itself, and typically moves a centre by 0.1 eV, or by 0.3 for an early metal's d and 0.7 for a metal's p."}, "notes": ["Our DFT code projects the states on free atoms' orbitals, made orthogonal by Löwdin's method, and our own script averages over energy, so counts and shares are approximate.", "A shell's centre is the mean energy of the middle 80% of its filled states, over all its element's atoms, and its marks are the means around their 10% and 90% points. Its count includes its share of the bonds, so a formally empty shell has one too.", "What a shell has below the lowest energy that is counted, as in the 2s bands of N, O and F, is left out, so its count can be short.", "Energies are from the valence-band top, and states are counted down to −12 eV, or −17 for As 4s. A shell may have gaps between its marks, so its centre is a mean and needn't be a level. Weight in a distant band can pull a mark far out, and the centre too.", "The shares of the highest filled and the lowest empty state are means over any states that are degenerate with them. Those within 0.3 eV can differ, since a flatter band nearby can outweigh that state.", "The rest of the states lies in shells that aren't named, such as most elements' outer s, or in no orbital, as between the atoms. Most metals' empty p shells aren't projected on, so their neighbours' counts and shares take in part of that weight.", "The d shell of Ce is wide enough to take in part of the neighbours' states, so its weight in the filled states can be too high.", "These states are calculated without spin–orbit coupling, which would split Ce 4f.", "The remaining notes are on the crystal's structure and ground state.", "The gap in r²SCAN is typically 20 to 30% too narrow, by our tests."], "values": {"filled_shells": {"Ce 5d": {"electrons_per_atom": 1.4, "centre_eV": -3.25, "lower_mark_eV": -6.1, "upper_mark_eV": -1.3}, "Ce 4f": {"electrons_per_atom": 0.9, "centre_eV": -1.59, "lower_mark_eV": -4.0, "upper_mark_eV": -0.5}, "As 4s": {"electrons_per_atom": 0.6, "centre_eV": -8.46, "lower_mark_eV": -13.2, "upper_mark_eV": -8.0}, "As 4p": {"electrons_per_atom": 1.1, "centre_eV": -4.9, "lower_mark_eV": -5.4, "upper_mark_eV": -3.3}, "O 2p": {"electrons_per_atom": 4.8, "centre_eV": -2.54, "lower_mark_eV": -5.5, "upper_mark_eV": -0.9}, "Cl 3p": {"electrons_per_atom": 5.3, "centre_eV": -0.99, "lower_mark_eV": -2.5, "upper_mark_eV": -0.2}}, "shares_within_0.3_eV_of_the_valence_band_top_percent": {"Cl 3p": 78, "O 2p": 14, "Ce 4f": 6, "Ce 5d": 2, "the rest": 1}, "shares_within_0.3_eV_of_the_conduction_band_bottom_percent": {"Ce 4f": 95, "O 2p": 3, "Cl 3p": 1, "the rest": 1}, "shares_of_the_highest_filled_state_percent": {"Cl 3p": 84, "Ce 4f": 9, "O 2p": 4, "Ce 5d": 2, "the rest": 1}, "shares_of_the_lowest_empty_state_percent": {"Ce 4f": 97, "O 2p": 2, "As 4s": 1}}, "structure": {"cell": {"a": 10.049, "b": 7.061, "c": 6.727, "beta": 105.72}, "sites": [["Ce", "4i", 0.2353, 0, 0.1406], ["As", "4i", 0.3635, 0, 0.7305], ["O", "4i", 0.2808, 0, 0.4797], ["O", "4i", 0.4656, 0, 0.2295], ["O", "8j", 0.1906, 0.3172, 0.1449], ["Cl", "4i", 0.0198, 0, 0.77]], "relaxed_in": "r²SCAN", "starting_structure": "a calculated one from the Alexandria database"}, "ground_state": {"method": "r²SCAN", "program": "our DFT code", "energy_above_hull_meV_per_atom": 0, "magnetic_order": "none"}, "run_times": {"this_property": ["Our DFT code, r²SCAN single point with density of states (14 atoms, 100 k-points, 900-point k-mesh for the density of states): 20 s on 16 vCPUs (AMD EPYC)."]}}